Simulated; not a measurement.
{"formula": "Ca8PtN4", "space_group": "F-43m", "property": "spin–orbit splittings at the band edges", "method": {"name": "r²SCAN with spin–orbit coupling", "program": "dft", "known_error": "In our tests on 11 semiconductors with no atom heavier than tellurium, r²SCAN's split-off energies were typically 5% under the measured ones (in Carrier and Wei, arXiv:cond-mat/0403409), while its gaps are usually too narrow, and its spin splittings have had only one test against measurement (Sakano et al., arXiv:1205.3005)."}, "notes": ["The bands, and so the gap, were made self-consistent with spin–orbit coupling, with no atom moved.", "The remaining notes are on the crystal's structure and ground state.", "With spin–orbit coupling a gap in r²SCAN is usually too narrow, so it needn't be nearer the real one than the gap without."], "values": {"r²SCAN_gap_without_the_coupling_eV": 0.65, "r²SCAN_gap_with_the_coupling_eV": 0.46, "valence_top_at": "Γ", "conduction_bottom_at": "Γ", "valence_spin_splitting_meV": 0, "valence_spin_splitting_coefficient_α_eV_Å": "under 0.05", "conduction_spin_splitting_meV": 0, "conduction_spin_splitting_coefficient_α_eV_Å": "under 0.05"}, "structure": {"cell": {"a": 10.546}, "sites": [["Ca", "16e", 0.1454, 0.1454, 0.1454], ["Ca", "16e", 0.608, 0.608, 0.608], ["Pt", "4a", 0, 0, 0], ["N", "16e", 0.3765, 0.3765, 0.3765]], "relaxed_in": "r²SCAN", "starting_structure": "a calculated one from the Alexandria database"}, "ground_state": {"method": "r²SCAN", "program": "dft", "energy_above_hull_meV_per_atom": 88, "magnetic_order": "none"}, "notes_on_the_results": {"notes": ["Without the coupling, neither edge is a threefold level that lies clear of the other bands, so no split-off energy is given.", "Spins at the valence edge: the band's two branches lie within 1 meV of each other. Near Γ they have no splitting that is linear in k, or one with a coefficient under 0.05 eV Å.", "Spins at the conduction edge: the band's two branches lie within 1 meV of each other. Near Γ they have no splitting that is linear in k, or one with a coefficient under 0.05 eV Å.", "The remaining notes are on the crystal's structure and ground state.", "At its size, the gap in r²SCAN is typically 20 to 40% too narrow, by our tests, and can be under half the real one."]}, "run_times": {"this_property": ["r²SCAN+SOC single point with band energies (13 atoms, 4×4×4 k-mesh, with a search for the band edges over many further k-points): 27 s on 16 vCPUs (AMD EPYC)."]}}